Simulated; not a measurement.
{"formula": "SnO2", "space_group": "P4_2/mnm", "property": "the optical frequencies, with the atoms that move in each", "method": {"name": "lattice dynamics at Γ, starting from the crystal as relaxed in r²SCAN+D4", "program": "our DFT code", "run_in": "r²SCAN+D4", "as_run": ["Our DFT code calculated the vibrations at Γ from displacements in r²SCAN+D4, for the relaxed crystal."], "in_general": "The harmonic frequencies at the zone centre of the primitive cell are calculated in the ground state's own method and magnetic order, for a metal or an insulator. They leave out the longitudinal shift, anharmonicity and the rest of the zone, so they can't show that a crystal is stable. Against 15 or more crystals' measurements, r²SCAN's and HSE06's highest frequency was typically 2 or 3% off, more if soft. Our DFT code gives the force constants, or VASP the forces on displaced atoms, from which our own scripts take them. The scripts impose the crystal's symmetry and the acoustic sum rule, and find the modes."}, "notes": ["Our DFT code calculated the vibrations at Γ from displacements in r²SCAN+D4, for the relaxed crystal."], "values": {"lowest_optical_vibration_at_Γ_in_cm⁻¹": 115, "highest_vibration_at_Γ_without_the_longitudinal_shift_in_cm⁻¹": 771}, "structure": {"cell": {"a": 4.748, "c": 3.197}, "sites": [["Sn", "2a", 0, 0, 0], ["O", "4f", 0.3058, 0.3058, 0]], "relaxed_in": "r²SCAN+D4", "starting_structure": "a measured one from the Crystallography Open Database"}, "notes_on_the_results": {"notes": ["Optical vibrations at Γ in cm⁻¹, each with the element that has the largest share of its kinetic energy: 115 (100% O), 152 (92% Sn), 241 (×2, 74% O), 287 (×2, 88% Sn), 374 (100% O), 464 (79% O), 470 (×2, 100% O), 568 (92% O), 605 (×2, 93% O), 631 (100% O), 771 (100% O). In a polar crystal these are the transverse frequencies.", "Each element's frequency in cm⁻¹, if one of its atoms moved in every primitive cell, all in step, with the other atoms held, as a root mean square over sites and directions: Sn 231 and O 486. That leaves out the forces between an atom and its own copies, the nearest 3.2 Å away, so an atom that moved alone could be far faster. The root mean square of all the frequencies at Γ, with the three acoustic ones as zero, is 419 cm⁻¹."]}, "run_times": {"this_calculation": ["Our DFT code, r²SCAN+D4 finite-difference Γ-point phonons with their ground state (6 atoms, 192 k-points): 24 s on 4 vCPUs (Intel Xeon)."]}}